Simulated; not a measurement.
{"formula": "LiTaO3", "space_group": "R3c", "property": "core-level shift in X-ray photoemission", "of": {"line": "Li 1s", "reference": "lithium, in space group 229"}, "method": {"name": "r²SCAN without spin–orbit coupling, with a core electron taken out of one atom in a supercell of 80 atoms, and the valence electrons relaxed (ΔSCF). Our own script subtracts the reference crystal's result", "program": "VASP 6.6.1, with our DFT code and pydefect 0.10.1 for a charged supercell's images", "known_error": "In our tests on 16 lines of oxides with a gap, 11 shifts were 0.4 to 1.5 eV above the measured ones, by 1.1 on average, and the others, which were Ti's and those of the narrow-gap Bi₂O₂Se, were up to 0.8 below them."}, "notes": ["The hole leaves the supercell charged. The screening part includes a correction of +0.48 eV for its periodic images, with the electrons' permittivity of 4.6 that our DFT code gives in r²SCAN.", "Counted from the valence band's top, as the known error's measurements of such crystals are too, a shift tells as much of that top as of the atom's charge. Counted from the Fermi level, as most spectra are, the line would lie higher by up to that top's real distance from the conduction band. The top is r²SCAN's, whose error differs between kinds of state, so a small shift between two crystals with unlike tops may be the functional's.", "A positive shift is a higher binding energy than the reference's. The initial-state part is from the level's depth in the ground state, and the screening part is positive where the hole is screened less well than in the reference. Satellites, vibrations and surfaces are left out.", "The level's depth is from the crystal's own cell, and the screening part from two runs of the supercell with the same settings, with the hole and without. There the hole's atom is a species of its own, and the others may have softer PAW files.", "The reference was calculated at its measured structure.", "The remaining notes are on the crystal's structure and ground state.", "In a wide-gap oxide of Ti, V, Nb, Ta, Mo or W, the gap in r²SCAN is typically 0 to 15% below the measured edge of absorption, by our tests.", "With spin–orbit coupling a gap in r²SCAN is usually too narrow, so it needn't be nearer the real one than the gap without."], "caution": "The crystal's structure or ground state is in some doubt; see the notes after the results.", "structure": {"cell": {"a": 5.136, "c": 13.8}, "sites": [["Li", "6a", 0, 0, 0], ["Ta", "6a", 0, 0, 0.2168], ["O", "18b", 0.0471, 0.3437, 0.2856]], "relaxed_in": "r²SCAN", "starting_structure": "a measured one from the Crystallography Open Database"}, "values": {"binding_energy_from_the_valence_band_top_eV": 52.5, "binding_energy_shift_eV": -2.2, "initial_state_part_eV": -4.5, "screening_part_eV": 2.3, "counted_from": "the valence band's top", "reference_counted_from": "the Fermi level"}, "ground_state": {"method": "r²SCAN", "program": "our DFT code", "energy_above_hull_meV_per_atom": 0, "magnetic_order": "none"}, "notes_on_the_results": {"notes": ["The remaining notes are on the crystal's structure and ground state.", "Learned potentials relaxed some other structures of this formula and put them higher, and DFT didn't calculate them, so one may still be lower."]}, "run_times": {"this_property": ["Our DFT code, r²SCAN DFPT permittivity and Born charges with their ground state (10 atoms, 108 k-points, 108-point k-mesh for the density and further k-points of its own for the field's response): 9 s on 4 vCPUs (AMD EPYC).", "pydefect, image-charge correction: 3 s on 4 vCPUs (Intel Xeon).", "Its runs, timed or not, include those on its reference."]}}